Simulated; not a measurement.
{"formula": "Sr5Hf3F22", "space_group": "P2_12_12", "property": "band gap", "method": {"name": "HSE06, without phonons or spin–orbit coupling, but for the values that name the coupling", "program": "dft"}, "notes": ["The change that spin–orbit coupling makes to the gap is from HSE06 made self-consistent with it.", "Coordinates of k are in the reciprocal axes of the conventional cell."], "structure": {"cell": {"a": 7.621, "b": 10.304, "c": 10.243}, "sites": [["Sr", "2a", 0, 0, 0.0207], ["Sr", "2a", 0, 0, 0.4613], ["Sr", "2b", 0, 0.5, 0.937], ["Sr", "4c", 0.2356, 0.2945, 0.2534], ["Hf", "2b", 0, 0.5, 0.5385], ["Hf", "4c", 0.2463, 0.212, 0.7741], ["F", "4c", 0.0118, 0.2019, 0.875], ["F", "4c", 0.0292, 0.6575, 0.1244], ["F", "4c", 0.0651, 0.8409, 0.294], ["F", "4c", 0.068, 0.1536, 0.6344], ["F", "4c", 0.0892, 0.6096, 0.3703], ["F", "4c", 0.0912, 0.3896, 0.7063], ["F", "4c", 0.2109, 0.6084, 0.6003], ["F", "4c", 0.2123, 0.3927, 0.4737], ["F", "4c", 0.2159, 0.0177, 0.8301], ["F", "4c", 0.2363, 0.1127, 0.1148], ["F", "4c", 0.2403, 0.8455, 0.0752]], "relaxed_in": "r²SCAN", "starting_structure": "a guess, made by putting other elements into another crystal's structure, and relaxing or resizing it with learned potentials"}, "values": {"band_gap_eV": 8.71, "gap_type": "direct", "valence_top_at": "zone-boundary point k = (0, 0, 0.5)", "conduction_bottom_at": "zone-boundary point k = (0, 0, 0.5)", "least_direct_gap_eV": 8.71, "band_gap_with_spin_orbit_eV": 8.69, "least_direct_gap_with_spin_orbit_eV": 8.69}, "ground_state": {"method": "r²SCAN", "program": "dft", "energy_above_hull_meV_per_atom": 0, "band_gap_eV": 7.08, "band_gap_with_spin_orbit_eV": 7.06, "magnetic_order": "none"}, "notes_on_the_results": {"on_the_method": {"known_error": "In our tests on 19 halides to which it gave over 6 eV, HSE06 was 2 eV narrower than the measured gap on average."}}, "run_times": {"this_property": ["HSE06 single point with band energies, 2 runs (60 atoms, 8 k-points): 78 s (bands at 1 k-point) and 2.1 min (bands at 4 k-points) on 32 vCPUs (Intel Xeon).", "HSE06+SOC single point with band energies (60 atoms, 8 k-points, bands at 1 k-point): 17 min on 32 vCPUs (Intel Xeon).", "Together these used 11 vCPU-hours."]}}